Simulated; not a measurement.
{"formula": "ScZn11Ga", "space_group": "C2/m", "property": "electric field gradients and quadrupole couplings", "method": {"name": "r²SCAN", "program": "dft", "known_error": "In our tests on 74 crystals, 83 quadrupole couplings of various elements lay typically 10% from the measured ones, and within 25% four times in five, though small ones can be far off."}, "notes": ["The gradients are for atoms at rest. Vzz is the tensor's principal value of largest size. A coupling is the size of eQVzz/h, for the isotope's tabulated quadrupole moment Q (Stone, IAEA, INDC(NDS)-0833, 2021). A site's number counts its element's sites in the structure's order.", "At Sc, Zn1, Zn2, Zn3 and Zn4, a coarser mesh of k-points may change the gradient by up to a quarter, or by 0.04 × 10²¹ V/m² where it is small."], "caution": "Some of these results are doubtful; see the notes after them.", "values": {"sites": {"Sc": {"Vzz_1e21_V_per_m2": 0.7, "asymmetry": 0.31, "isotope": "45Sc", "quadrupole_coupling_size_MHz": 3.71, "highest_NQR_line_MHz": 0.788}, "Zn1": {"Vzz_1e21_V_per_m2": -1.66, "asymmetry": 0.56, "isotope": "67Zn", "quadrupole_coupling_size_MHz": 4.89, "highest_NQR_line_MHz": 1.39}, "Zn2": {"Vzz_1e21_V_per_m2": -1.02, "asymmetry": 0.6, "isotope": "67Zn", "quadrupole_coupling_size_MHz": 3.01, "highest_NQR_line_MHz": 0.851}, "Zn3": {"Vzz_1e21_V_per_m2": 1.54, "asymmetry": 0.52, "isotope": "67Zn", "quadrupole_coupling_size_MHz": 4.54, "highest_NQR_line_MHz": 1.3}, "Zn4": {"Vzz_1e21_V_per_m2": -3.66, "asymmetry": 0.99, "isotope": "67Zn", "quadrupole_coupling_size_MHz": 10.8, "highest_NQR_line_MHz": 2.86}, "Ga": {"Vzz_1e21_V_per_m2": -1.65, "asymmetry": 0.16, "Vzz_axis": "along c", "isotope": "69Ga", "quadrupole_coupling_size_MHz": 6.83, "highest_NQR_line_MHz": 3.43}}}, "structure": {"cell": {"a": 5.169, "b": 12.247, "c": 6.636, "beta": 112.86}, "sites": [["Sc", "2a", 0, 0, 0], ["Zn", "2c", 0, 0, 0.5], ["Zn", "4e", 0.25, 0.25, 0], ["Zn", "8j", 0.1109, 0.3922, 0.213], ["Zn", "8j", 0.1677, 0.1775, 0.3512], ["Ga", "2d", 0, 0.5, 0.5]], "relaxed_in": "r²SCAN", "starting_structure": "a calculated one from the Alexandria database"}, "ground_state": {"method": "r²SCAN", "program": "dft", "energy_above_hull_meV_per_atom": 26, "magnetic_order": "none"}, "notes_on_the_results": {"notes": ["By Löwdin's projections, Ga's p orbital along the axis of Vzz holds 1.23 electrons, and the two across it 1.20 each on average. These counts move charge from anions to cations, so they compare only between sites with like neighbours, and to about 0.03 electron. In our tests an imbalance of under 0.2 electron followed the gradient poorly.", "Where the asymmetry is near 1, Vzz's sign and axis say little."]}, "run_times": {"this_property": ["r²SCAN single point with electric field gradients, 2 runs (13 atoms): 15 s (450 k-points) and 29 s (960 k-points) on 16 vCPUs (AMD EPYC).", "r²SCAN single point (13 atoms, 450 k-points): 29 s on 16 vCPUs (AMD EPYC).", "Together these used 19 vCPU-minutes."]}}